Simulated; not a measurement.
{"formula": "Mg5Ag5Ga2", "space_group": "C2/m", "property": "Bader charges", "method": {"name": "r²SCAN, with Bader's analysis of the density", "program": "our DFT code", "known_error": "In our tests on over 100 crystals, our DFT code's and VASP's mean charges of an element differed by 0.01 e in the median, and by about 0.3 e at most, in perchlorates, where our DFT code's match a calculation with all the electrons."}, "notes": ["Sites are numbered by element in the order of the structure's list, and are given only where an element's atoms differ by 0.05 e or more.", "A Bader charge is not an oxidation state: in a salt it's usually smaller, and in an alloy it also counts how the atoms share the space.", "Our own script averages the atoms' charges, and gives any maximum of the density on a bond between two like atoms of a non-metal or metalloid to those atoms.", "Electrons between the atoms, as in an electride, count as an atom's unless the density has a maximum there."], "structure": {"cell": {"a": 13.488, "b": 3.58, "c": 10.326, "beta": 120.18}, "sites": [["Mg", "2a", 0, 0, 0], ["Mg", "4i", 0.0943, 0, 0.7506], ["Mg", "4i", 0.1603, 0, 0.499], ["Ag", "2d", 0, 0.5, 0.5], ["Ag", "4i", 0.237, 0, 0.2535], ["Ag", "4i", 0.4317, 0, 0.7512], ["Ga", "4i", 0.3251, 0, 0.9928]], "relaxed_in": "r²SCAN", "starting_structure": "a calculated one from the Alexandria database"}, "values": {"mean_charges_e": {"Mg": 1.54, "Ag": -1.26, "Ga": -0.71}, "charges_of_unlike_sites_e": {"Ag1": -1.69, "Ag2": -1.05, "Ag3": -1.25}, "mean_basin_volumes_Å3": {"Mg": 6.4, "Ag": 27.4, "Ga": 23.2}}, "ground_state": {"method": "r²SCAN", "program": "our DFT code", "energy_above_hull_meV_per_atom": 44, "magnetic_order": "none"}, "run_times": {"this_property": ["Our DFT code, r²SCAN single point with Bader charges (12 atoms, 432 k-points): 16 s on 16 vCPUs (AMD EPYC)."]}}